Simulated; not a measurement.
{"formula": "Zn2GeSiP4", "space_group": "I-4", "property": "spin–orbit splittings at the band edges", "method": {"name": "r²SCAN with spin–orbit coupling", "program": "dft", "known_error": "In our tests on 11 semiconductors with no atom heavier than tellurium, r²SCAN's split-off energies were typically 5% under the measured ones (in Carrier and Wei, arXiv:cond-mat/0403409), while its gaps are usually too narrow, and its spin splittings have had only one test against measurement (Sakano et al., arXiv:1205.3005)."}, "notes": ["The bands, and so the gap, were made self-consistent with spin–orbit coupling, with no atom moved.", "Coordinates of k are in the reciprocal axes of the conventional cell.", "The remaining notes are on the crystal's structure and ground state.", "The gap in r²SCAN is typically 20 to 30% too narrow, by our tests."], "structure": {"cell": {"a": 5.412, "c": 10.595}, "sites": [["Zn", "2a", 0, 0, 0], ["Zn", "2c", 0, 0.5, 0.25], ["Ge", "2b", 0, 0, 0.5], ["Si", "2d", 0, 0.5, 0.75], ["P", "8g", 0.2395, 0.2562, 0.6277]], "relaxed_in": "r²SCAN", "starting_structure": "a calculated one from the Open Quantum Materials Database"}, "values": {"r²SCAN_gap_without_the_coupling_eV": 1.39, "r²SCAN_gap_with_the_coupling_eV": 1.39, "valence_top_at": "Γ", "conduction_bottom_at": "zone-boundary point k = (0, 0, 1)", "valence_split_off_energy_eV": 0.063, "valence_spin_splitting_meV": 0, "valence_spin_splitting_coefficient_α_eV_Å": 0.06, "conduction_spin_splitting_meV": 0, "conduction_spin_splitting_coefficient_α_eV_Å": "under 0.05"}, "ground_state": {"method": "r²SCAN", "program": "dft", "energy_above_hull_meV_per_atom": 0, "magnetic_order": "none"}, "notes_on_the_results": {"notes": ["Without the coupling, the valence edge at Γ has three levels within 75 meV. With it, the second pair of levels there lies 61 meV lower than the first, and the third 112 meV lower. That fits one threefold level which the crystal field has split, with a split-off energy of 63 meV, though the levels' orbitals weren't examined.", "Without the coupling, the conduction edge isn't a threefold level that lies clear of the other bands, so it gets no split-off energy.", "Spins at the valence edge: the band's two branches lie within 1 meV of each other. Near Γ they part by 2αk, with a linear coefficient α of 0.06 eV Å across [0 0 1] and next to nothing along it. The spins turn the opposite way to k as k goes round the point, in Dresselhaus's pattern. Their component along any one axis makes up at most 50% of their squared length, with each direction of k weighted by its splitting squared.", "Spins at the conduction edge: the band's two branches lie within 1 meV of each other. Near the zone-boundary point k = (0, 0, 1) they have no splitting that is linear in k, or one with a coefficient under 0.05 eV Å."]}, "run_times": {"this_property": ["r²SCAN+SOC single point with band energies (8 atoms, 75 k-points, with a search for the band edges): 36 s on 16 vCPUs (AMD EPYC)."]}}